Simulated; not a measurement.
{"step": "Ti(N(CH3)2)(Cp)* → Ti(Cp)* + N(CH3)2*", "abbreviations": {"Cp": "cyclopentadienyl, C5H5"}, "face": "C54-TiSi₂(131)", "about": "Part of a network of reactions for the thermal atomic layer deposition of TiSi2 on itself. The slab was cut from the crystal at rev-vdW-DF2's lattice (a = 4.805, b = 8.267, c = 8.541 Å), and is 7.5 Å thick, with its lowest 50% of atoms held and Si and Ti outermost. In rev-vdW-DF2 its surface energy is 10% above that of the lowest face that was tried, (111), at chemical potentials midway between those of the film's equilibria with its two neighbouring solids. In rev-vdW-DF2's tests of this slab with Cl, CO and an adatom, a finer k-mesh than the energies' moved an energy of adsorption by up to 0.01 eV (0.8%), a wider cell (where the site was the same) by 0.008 eV (0.5%), and more held layers by 0.01 eV (0.7%), where the percentages are of those energies' mean size. By rev-vdW-DF2's static energies this ending would take up more Si even at the film's Si-poor limit, so a lone fragment here binds to a face that would probably be partly covered. The film is taken to be this form of the crystal, though it may grow in another, or be amorphous.", "method": "Plane-wave PAW DFT in our DFT code. rev-vdW-DF2 made the structures and vibrations, from starts that learned potentials proposed, and r²SCAN+rVV10, optB88-vdW and RPBE are single points on those structures. optB88-vdW is close kin to rev-vdW-DF2, so their agreement shows little, and RPBE has no dispersion, so it binds large fragments too weakly. A star marks what is adsorbed. Each fragment is alone in its cell on a clean face, where a film that grows is crowded and rough. Energies are electronic, with no zero-point energy unless they say so. The slab is Ti24Si48, with its lowest 36 atoms held, in a cell of 1.11 nm² by 25 Å, with a dipole correction. Its k-mesh is 2×2 shifted for structures and 3×3 shifted for energies, which are extrapolated from a Gaussian smearing of 0.2 eV. Each energy had a search for lower electronic states. rev-vdW-DF2's also tested for a magnet, and the other methods have spin only where it found one. Wavenumbers are with the slab held still, so by the reduced mass the stretch of a bond to one of its atoms is too low, by up to about half where that atom is much the lighter. Reactants and products are each at their lowest found, and apart, from runs that aren't among those timed here. Atoms count as bonded within 1.22 times the sum of their covalent radii plus 0.1 Å, and hollows of different stacking aren't told apart.", "search": "The learned potential PET-MAD began 18 scans and 40 guesses with the bonds half made, and refined the lowest, which it also tried at 24 other places. Another learned potential climbed from 32 copies of the lowest tops. DFT tried 3 of the lowest paths, and a lower one may exist. Moves between sites and conformers are taken to be faster than the step. One calculator jumped between all these structures, which is the likely cause of any warning on its trajectory's energy.", "known_errors": ["Against 15 barriers of small molecules on Ru, Rh, Ir and NiAl, derived from measurements (three are those of functionals that match molecular beams, one of them RPBE), the mean absolute error was 0.41 eV (46% of the mean size) in rev-vdW-DF2, 0.50 (55%) in r²SCAN+rVV10, 0.35 (39%) in optB88-vdW and 0.16 (18%) in RPBE. On average rev-vdW-DF2 put the 7 from the gas 0.56 eV (77%) too low, the 5 splittings on the surface 0.29 eV (31%) too low and the 3 recombinations 0.28 eV (22%) too high. In rev-vdW-DF2, 29 differences between them of over 0.2 eV (0.87 on average) were 58% off, and 86% had the right sign. So rev-vdW-DF2 missed our pass mark (0.2 eV and 25%, with differences under 50% off and 85% right in sign). RPBE met it. Trends between faces are barely tested. No measured case had a halogen, a precursor or a large ligand, or was on Mo or a silicide.", "In all 26 whole reactions that were checked against tabulated enthalpies (of metal halides, carbonyls and RuO₄), all four methods put the way from the gaseous precursor to the film too far uphill, by a mean 1.6 to 1.9 eV a molecule (47% to 57% of the mean size). Their spread doesn't show this error, and how it's shared among the steps is unknown.", "A random 162 steps were searched again on PET-MAD alone, about three times as hard and from another seed. In rev-vdW-DF2 its top was over 0.1 eV lower (about 14% of a typical barrier) in 24, and that much higher in 11. Only 10 of the lower ones were converged saddles that lead to the products, and those were at most 0.5 eV lower.", "As a test of the program alone, VASP made r²SCAN+rVV10 single points on the same structures for 1099 steps of smaller fragments without spin. Its barriers differed from our DFT code's by a mean 0.004 eV (0.6% of their mean size), and by at most 0.03."], "outcome": "The top is a saddle that was converged on DFT's forces, with a negative curvature along its mode. DFT relaxations from its two sides gave the structures before and after it. Those could stop at 0.05 eV/Å, so either may be a shelf and no true minimum.", "top_above_the_reactants_eV": {"rev-vdW-DF2": 1.36, "r²SCAN+rVV10": 1.46, "optB88-vdW": 1.36, "RPBE": 1.18, "range": "0.28 eV, 21% of their mean size (0.10 eV without RPBE)"}, "reaction_energy_eV": {"rev-vdW-DF2": 0.88, "r²SCAN+rVV10": 0.88, "optB88-vdW": 0.87, "RPBE": 0.56, "range": "0.32 eV, 40% of their mean size (0.01 eV without RPBE)", "signs": "agree"}, "rates": {"about": "By transition-state theory, at kT/h over the highest in free energy of the top and the two sides, with no tunnelling, diffusion or count of equivalent paths. Where two fragments meet, a constant is per site, and is to be multiplied by both coverages. The adsorbate's atoms vibrate harmonically on a rigid slab, with imaginary modes and those under 50 cm⁻¹ raised to that, which understates the entropy of what is loosely bound.", "°C": [200, 300, 400], "forward": {"rev-vdW-DF2_zero_point_change_to_the_top_eV": -0.03, "rev-vdW-DF2_prefactor_over_the_top_at_300_°C_per_s": "2.3e+13", "log10_rate_constant_per_s": {"rev-vdW-DF2": [-0.9, 1.6, 3.4], "r²SCAN+rVV10": [-2.0, 0.8, 2.7], "optB88-vdW": [-0.9, 1.7, 3.4], "RPBE": [1.0, 3.2, 4.8], "range": [3.0, 2.4, 2.1], "range_without_RPBE": [1.1, 0.9, 0.7]}}, "backward": {"rev-vdW-DF2_zero_point_change_to_the_top_eV": 0.01, "rev-vdW-DF2_prefactor_over_the_top_at_300_°C_per_s": "7.7e+11", "log10_rate_constant_per_s": {"rev-vdW-DF2": [6.6, 7.5, 8.2], "r²SCAN+rVV10": [5.6, 6.7, 7.5], "optB88-vdW": [6.6, 7.5, 8.2], "RPBE": [5.2, 6.4, 7.2], "range": [1.4, 1.1, 1.0], "range_without_RPBE": [1.0, 0.8, 0.7]}}}, "in_rev-vdW-DF2": {"apart": {"Ti(N(CH3)2)(Cp)*": "Ti to 3 Si and 2 Ti; N to 1 Ti; C to 1 Ti", "Ti(Cp)*": "Ti to 3 Si and 2 Ti; C to 1 Ti", "N(CH3)2*": "N to 1 Ti"}, "along_the_path": {"before": {"eV_against_the_top_on_the_structures_mesh": -0.71, "parting_Ti1–N6_Å": 2.14, "bonded": "Ti to 2 Si and 2 Ti; C to 1 Ti; N to 1 Ti"}, "top": {"eV_against_the_top_on_the_structures_mesh": 0.0, "parting_Ti1–N6_Å": 3.26, "bonded": "Ti to 4 Si and 1 Ti; C to 1 Ti; N to 1 Ti"}, "after": {"eV_against_the_top_on_the_structures_mesh": -0.23, "parting_Ti1–N6_Å": 4.27, "bonded": "Ti to 3 Si and 1 Ti; N to 1 Ti"}}, "at_the_top": {"bonds_to_the_slab_Å": {"Ti1–Si(s)": [2.47, 2.73, 2.75, 2.85], "Ti1–Ti(s)": [2.92], "C2–Ti(s)": [2.62], "N6–Ti(s)": [1.95]}, "own_bonds_Å": {"C2–N6": 1.46, "N6–C7": 1.44, "Ti1–C11": 2.38, "Ti1–C13": 2.37, "C11–C13": 1.42, "Ti1–C15": 2.38, "C13–C15": 1.42, "Ti1–C17": 2.39, "C15–C17": 1.42, "Ti1–C19": 2.38, "C11–C19": 1.42, "C17–C19": 1.42}, "bader_charge_e": 0.27, "bader_charges_e": {"Ti1": 1.28, "C2": 0.29, "N6": -1.12, "C7": 0.36, "C11": -0.14, "C13": -0.14, "C15": -0.15, "C17": -0.14, "C19": -0.15}, "work_function_eV": {"clean": 4.38, "with_it": 3.85}, "d_band_centre_of_the_bonded_atoms_when_clean_eV": 1.09, "largest_move_of_a_slab_atom_Å": 0.37, "wavenumbers_cm-1": "54i 48 61 67 79 126 138 143 157 160 221 267 284 289 302 313 371 482 588 591 767 770 781 822 829 863 866 890 1000 1007 1034 1045 1051 1055 1090 1121 1148 1216 1246 1352 1358 1372 1381 1401 1407 1421 1422 1431 1456 2791 2843 2873 2898 2904 2964 3120 3131 3142 3145 3177", "structure_Å": "Ti1 0.00 0.00 1.40; C2 0.90 -3.77 2.72; H3 0.35 -3.37 3.59; H4 1.55 -4.60 3.05; H5 0.13 -4.20 2.04; N6 1.66 -2.74 2.02; C7 2.83 -2.30 2.75; H8 2.59 -2.02 3.79; H9 3.28 -1.44 2.25; H10 3.59 -3.11 2.79; C11 -1.26 -0.59 3.33; H12 -1.85 -1.51 3.33; C13 0.10 -0.47 3.73; H14 0.73 -1.28 4.09; C15 0.50 0.88 3.55; H16 1.48 1.29 3.76; C17 -0.63 1.60 3.06; H18 -0.65 2.66 2.85; C19 -1.71 0.69 2.91; H20 -2.71 0.92 2.55; Ti(s) -2.06 0.38 -0.64; Si(s) 0.47 -0.87 -0.86; Si(s) 2.12 1.09 0.06; Si(s) -1.55 -2.03 0.14; Si(s) -0.54 2.27 -0.06; Ti(s) 1.06 -3.08 0.20"}}, "run_times": ["a search for a fragment's poses with the learned potential PET-MAD (92 atoms): 796 s on 16 vCPUs (AMD EPYC).", "a search for a step's saddles with the learned potential PET-MAD (92 atoms): 2,369 s on 16 vCPUs (AMD EPYC).", "rev-vdW-DF2 search for a saddle and its ends in our DFT code, with the learned potential PET-MAD choosing the steps, 2 runs (92 atoms): 386 to 1,203 s each on 16 vCPUs (AMD EPYC, Intel Xeon).", "rev-vdW-DF2 relaxation of a slab in our DFT code (72 atoms): 31 s on 16 vCPUs (AMD EPYC).", "rev-vdW-DF2 single point on a slab in our DFT code, with a search for lower electronic states, 3 runs (72 to 92 atoms): 14 to 424 s each on 16 vCPUs (AMD EPYC, Intel Xeon).", "r²SCAN+rVV10 single point on a slab in our DFT code, with a search for lower electronic states, 2 runs (72 to 92 atoms): 104 to 140 s each on 16 vCPUs (AMD EPYC, Intel Xeon).", "optB88-vdW single point on a slab in our DFT code, with a search for lower electronic states, 2 runs (72 to 92 atoms): 31 to 88 s each on 16 vCPUs (AMD EPYC, Intel Xeon).", "RPBE single point on a slab in our DFT code, with a search for lower electronic states, 2 runs (72 to 92 atoms): 40 s each on 16 vCPUs (Intel Xeon).", "searches for saddles and their ends with a learned potential, and not DFT (92 atoms): 35 s on one shared H100.", "rev-vdW-DF2 force constants of an adsorbate by finite differences in our DFT code, 4 runs (92 atoms): 673 to 1,086 s each on 16 vCPUs (AMD EPYC, Intel Xeon)."]}